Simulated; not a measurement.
{"property": "capture of carriers at a defect's level", "host": "monoclinic HfO₂", "formula": "HfO2", "space_group": "P2_1/c", "defect": "Sr on a site of Hf next to an interstitial H", "symbol": "Sr_Hf–H_i", "level": "(-2/-3)", "method": "Every value is calculated by DFT, and not measured, in our plane-wave PAW DFT code. Each is under its method's name: the screened hybrid HSE06; DD-r²SCAN, which is r²SCAN with a share of 1/ε∞ = 0.22 of unscreened exact exchange; the middle-range hybrid HISS; or plain r²SCAN, whose gap is too narrow. The cell has 144 sites, on r²SCAN's lattice, with one mean-value k-point and smooth cutoffs centred on 510 eV (HSE06 and HISS) and 540 eV (DD-r²SCAN and r²SCAN). Each charge's start came from a search of many sites, shapes and spins in r²SCAN and HSE06, on an earlier build, or from further HSE06 relaxations that bettered it. HSE06 relaxed those starts. To find two states that a downhill path joins, one charge's structure is then given the other charge and relaxed. Each method relaxed both states at those spins, and followed each along the line through the minima, with closed shells kept unpolarised. Lower electronic states were searched for at both minima's structures, and not at the other points. The points take a looser SCF tolerance than the default, which moved a test's energy by under 0.2 meV. Where the carrier leaves its orbital on the defect, the difference of the two curves is extended as a straight line. Levels have Kumagai and Oba's correction (Phys. Rev. B 89, 195205), and count from that method's own band edges. The ions beyond the cell are added, as a second vibration that a point charge displaces, to the relaxation energies, Huang–Rhys factors, light, barriers and cross-sections. Cross-sections follow Alkauskas, Yan and Van de Walle (Phys. Rev. B 90, 075202), on each method's anharmonic curves. All take HSE06's electron–phonon coupling with the bands within 26 meV of the edge, uncorrected for the cell's charge, and a point charge's Sommerfeld factor at HSE06's harmonic mean mass. That analysis is by our own code. There is no spin–orbit coupling, dispersion term, vibrational entropy or narrowing of the gap by vibrations.", "lab_check": {"result": "This kind missed most of the marks that were set before it was compared with measurements. Only its levels passed. The figures are HSE06's, mostly for Si, Ge and GaN, and no gate oxide or silicon nitride was checked.", "levels": "Passed in HSE06 and DD-r²SCAN, and missed in the other two. 55 of 57 were found, and missed by 0.13 eV on average (10% of the gap), and by up to 0.67. DD-r²SCAN's missed by 0.13, HISS's by 0.18 and r²SCAN's by 0.28. Differences within a host missed by 0.14 eV, which is 90% of their mean size, though those over 0.2 eV had the right sign in 93% of pairs. The only three in oxides (Ga₂O₃ and ZnO) were all about 0.4 eV too shallow (34 to 71% of their depth). HSE06's gaps of GaN and AlN are 8% too narrow, and the other hybrids' 5 to 16% too wide. Oxides' gaps may be further off.", "relaxation_energies": "Missed. 20 were too large by 0.17 eV on average (53% of the measured mean), as an offset and not a factor, and the other hybrids' were larger still. In GaN about 0.07 eV of that comes from how the measured ones are defined. Changes within a host were good to 28%, and those over 0.1 eV had the right sign in 96% of pairs. Ten phonon energies were 37% too low, largely as they leave out the ions beyond the cell.", "light": "Missed. All 16 energies were too low, by 0.45 eV on average (17%; DD-r²SCAN's missed by 12% and HISS's by 11%) and by up to 1.3 in ZnO, though changes over 0.2 eV within a host all had the right sign. Ten widths in GaN were within 11% on average, but their order was unreliable.", "cross_sections": "Missed badly. 30 of 44 got a value. The 16 that release under three times their relaxation energy were off by a median factor of 10, and by up to 10⁵. The other 14 were off by a median factor of about 6,000, and by up to 10¹⁰ or more, nearly all too low, as were all 7 at attractive centres.", "barriers": "Missed. The cross-sections' own had a value for only 11, which missed by 0.02 eV on average, or as much as their size. Of the 16 classical barriers on the curves, 8 were under 0.1 eV, and the rest were 0.12 to 2.3 eV. So a high barrier or a small cross-section here doesn't show that the real capture is slow."}, "known_error": "A random sample, of 69 levels of 25 defects, was repeated in HSE06 in a cell about twice as large, at one k-point. In gaps over 2 eV the levels moved by 0.3% of the gap on average, the relaxation energies by 1.5% of their mean and the barriers by 5% of theirs. In narrower gaps those were 1.3%, 7% and 27%, the last mostly in a few cases. Cross-sections typically moved under twofold, but at worst by over 10⁵ (in Ge). By the later, fuller set of those repeats, about one in nine distances between the minima, and one in seven Huang–Rhys factors, moved by 10% or more. Searching 26 crossings in all coordinates changed their barriers by about 20% of their mean, and lowered 5 by over 0.1 eV. In a small cell, VASP's HSE06 repeated 172 sums of the two relaxation energies to 0.3% of their mean in the wider gaps, and to 0.5% in the narrower. In one more it ended in another electronic state, and was 55% higher. A barrier that rests on an extended curve is rough. Searching 61 defects again, with three times the random moves, found a lower state at 7 of their 183 stable charges (4%).", "definitions": "Q is the mass-weighted distance along the straight line from the higher charge's minimum (x = 0) to the lower's (x = 1). A charge's relaxation energy is its energy at the other's structure above its own minimum. Its phonon energy is from the cell's curvature along Q about that minimum, and its Huang–Rhys factor counts the phonons in its relaxation. A barrier on the curves is the least classical energy at which the two states meet, with the carrier at its band's edge. Tunnelling or a crossing off the line can make a real activation energy far lower, and a repulsive centre's field adds to it. Marcus's is (released − λ)²/4λ, for the mean relaxation energy λ, where the two are within twofold. A capture is inverted if it releases more than the final charge's relaxation energy. Light's energies are vertical ones, between the level and that band's edge. They're given where they lie in the gap and both charges keep the carrier on the defect, and don't show that it glows. A width is at half height, for a Gaussian. It takes one vibration along the line for all those in the cell, and so is narrower than they would give wherever soft and stiff ones both take part. A cross-section is for direct capture by many phonons alone, into one final structure, and is the coefficient over √(3kT/m), with the density-of-states mass. It leaves out capture through excited or hydrogen-like states, other vibrations, Auger capture and light, so a real one can be far larger. The carrier is taken to be in its band, though many oxides trap holes by themselves. A host's atom between the sites, with an empty site beside it, has sometimes just swung aside by about 1 Å, with its bonds whole. A small v is a vacancy.", "notes_with_values_in_HSE06_unless_they_name_another_method": ["In this host HSE06 traps a hole with no defect, about 0.11 eV from its band's edge. So a defect binds one only by as much as its level is deeper than that.", "Some of these results are doubtful; see the notes after them."], "band_gap_eV": {"HSE06": 5.72, "DD-r²SCAN": 6.58, "HISS": 6.58, "r²SCAN": 4.59}, "level_above_valence_band_eV": {"HSE06": 2.82, "DD-r²SCAN": 3.31, "HISS": 3.43, "r²SCAN": 2.1}, "distance_between_the_minima_u½Å": {"HSE06": 4.96, "DD-r²SCAN": 4.85, "HISS": 4.82, "r²SCAN": 5.03}, "longest_move_of_an_atom_Å": {"HSE06": 0.67, "DD-r²SCAN": 0.63, "HISS": 0.62, "r²SCAN": 0.67}, "part_of_each_relaxation_energy_from_ions_beyond_the_cell_eV": 0.28, "states": [{"charge": -2, "net_spin_μB": 1, "structure_in_HSE06": "One Sr lies on a 7-fold site of Hf, with 7 O at 2.28 to 2.44 Å and 1 H at 2.60 Å. One H lies between the sites, with 1 O at 1.79 Å. Those two atoms are 2.60 Å apart.", "relaxation_energy_eV": {"HSE06": 1.62, "DD-r²SCAN": 1.73, "HISS": 1.87, "r²SCAN": 1.42}, "phonon_energy_meV": {"HSE06": 24, "DD-r²SCAN": 25, "HISS": 27, "r²SCAN": 23}, "Huang_Rhys_factor": {"HSE06": 59.0, "DD-r²SCAN": 61.0, "HISS": 63.0, "r²SCAN": 53.0}}, {"charge": -3, "net_spin_μB": 0, "structure_in_HSE06": "One Sr lies on a 7-fold site of Hf, with 7 O at 2.27 to 2.50 Å and 1 H at 2.71 Å. One H lies between the sites, with 2 Hf at 2.04 to 2.05 Å and 4 O at 2.25 to 2.32 Å. Those two atoms are 2.71 Å apart.", "relaxation_energy_eV": {"HSE06": 2.27, "DD-r²SCAN": 2.28, "HISS": 2.33, "r²SCAN": 2.15}, "phonon_energy_meV": {"HSE06": 31, "DD-r²SCAN": 32, "HISS": 33, "r²SCAN": 30}, "Huang_Rhys_factor": {"HSE06": 67.0, "DD-r²SCAN": 66.0, "HISS": 65.0, "r²SCAN": 65.0}}], "electron_capture": {"reaction": "Sr_Hf–H_i(-2) + e⁻ → Sr_Hf–H_i(-3)", "centre": "repulsive", "energy_released_eV": {"HSE06": 2.9, "DD-r²SCAN": 3.27, "HISS": 3.15, "r²SCAN": 2.48}, "barrier_on_the_curves_eV": {"HSE06": 0.06, "r²SCAN": 0.02}, "Marcus's_barrier_eV": {"HSE06": 0.12, "DD-r²SCAN": 0.2, "HISS": 0.13, "r²SCAN": 0.07}, "emitted_light_eV": {"HSE06": 0.63, "DD-r²SCAN": 0.98, "HISS": 0.82, "r²SCAN": 0.33}, "its_width_at_0_K_eV": {"DD-r²SCAN": 0.59, "HISS": 0.59}, "absorbed_light_that_frees_the_carrier_eV": {"HSE06": 4.52, "DD-r²SCAN": 5.0, "HISS": 5.02, "r²SCAN": 3.91}, "doubts_on_the_cross_section": "With the coupling at Sr_Hf–H_i(-2) instead, HSE06 gives 3.2e-21 cm².", "direct_multiphonon_cross_section_at_300_K_cm²": {"HSE06": 6.5e-19, "DD-r²SCAN": 4.6e-20, "HISS": 1.6e-19, "r²SCAN": 2.4e-18}, "its_range_among_the_hybrids_in_decades": 1.2, "in_HSE06": {"coupling_eV_per_u½Å": 0.021, "coupling_taken_at": "Sr_Hf–H_i(-3)", "Sommerfeld_factor_at_300_K": 0.00016, "coefficient_at_300_K_cm³_per_s": 6.1e-12, "cross_section_cm²": {"150 K": 2.5e-20, "450 K": 3.2e-18}, "its_activation_energy_near_300_K_eV": 0.11}}, "hole_capture": {"reaction": "Sr_Hf–H_i(-3) + h⁺ → Sr_Hf–H_i(-2)", "centre": "attractive", "energy_released_eV": {"HSE06": 2.82, "DD-r²SCAN": 3.31, "HISS": 3.43, "r²SCAN": 2.1}, "barrier_rests_on_an_extended_curve_in": "HSE06, DD-r²SCAN, HISS and r²SCAN", "Marcus's_barrier_eV": {"HSE06": 0.1, "DD-r²SCAN": 0.21, "HISS": 0.21, "r²SCAN": 0.01}, "emitted_light_eV": {"HSE06": 1.2, "DD-r²SCAN": 1.58, "HISS": 1.56, "r²SCAN": 0.68}, "its_width_at_0_K_eV": {"HSE06": 0.49, "DD-r²SCAN": 0.51, "HISS": 0.53, "r²SCAN": 0.45}, "absorbed_light_that_frees_the_carrier_eV": {"HSE06": 5.09, "DD-r²SCAN": 5.6, "HISS": 5.76, "r²SCAN": 4.26}, "doubts_on_the_cross_section": "With the coupling at Sr_Hf–H_i(-3) instead, HSE06 gives 2e-21 cm². An attractive centre often captures much faster through its hydrogen-like states. A value over 1.4e-14 cm² passes what s-wave scattering allows at 300 K, so it only shows that the capture is very fast.", "direct_multiphonon_cross_section_at_300_K_cm²": {"HSE06": 2.2e-16, "DD-r²SCAN": 6.2e-19, "HISS": 1.8e-18, "r²SCAN": 1.3e-13}, "its_range_among_the_hybrids_in_decades": 2.6, "in_HSE06": {"coupling_eV_per_u½Å": 0.036, "coupling_taken_at": "Sr_Hf–H_i(-2)", "Sommerfeld_factor_at_300_K": 45.0, "coefficient_at_300_K_cm³_per_s": 1.4e-09, "cross_section_cm²": {"150 K": 1.2e-16, "450 K": 5.6e-16}, "its_activation_energy_near_300_K_eV": 0.05}}, "agreement_between_methods": {"the_level_lies": {"in the gap's lower half": "HSE06 and r²SCAN", "in the gap's upper half": "DD-r²SCAN and HISS"}, "the_lower_barrier_on_the_curves_is": {"the electron's": "HSE06, DD-r²SCAN, HISS and r²SCAN"}, "the_electron's_capture_is": {"inverted": "HSE06, DD-r²SCAN, HISS and r²SCAN"}, "the_hole's_capture_is": {"inverted": "HSE06, DD-r²SCAN, HISS and r²SCAN"}, "range_of_λ_among_the_hybrids_as_percent_of_its_mean": 8}, "atoms_in_HSE06": {"orbital_that_takes_the_carrier": "By Löwdin's projections at x = 0.5 and one k-point, which can make like atoms differ, it has 41% on H1 (mostly s), 15% on O1 (mostly p), 12% on Hf1 (mostly d) and 7% on O3 (mostly p), and 2% on the half of the atoms that is furthest from the defect.", "bonds_and_near_distances_that_change_most_Å_from_-2_to_-3": ["H1–O1 1.79 → 2.32", "Hf2–H1 2.538 → 2.053", "Hf1–H1 2.166 → 2.043", "Sr1–H1 2.596 → 2.713", "Hf2–O13 2.222 → 2.338", "Hf2–O14 2.110 → 2.219", "O10–Hf3 2.219 → 2.117"], "columns": "atom | place at x = 0, in Å from the defect's middle | move to x = 1, in Å | moments at x = 0 and 1, in μB | Bader charges likewise", "nearest_atoms": ["Sr1 | -1.18 -0.10 0.53 | 0.15 0.05 -0.05 | 0.02 0.00 | 1.58 1.58", "H1 | 1.18 0.10 -0.53 | 0.30 0.27 0.09 | 0.39 0.00 | -0.05 -0.57", "O1 | 0.75 1.04 0.93 | -0.28 0.47 0.38 | 0.16 0.00 | -1.30 -1.34", "Hf1 | 2.15 0.27 -2.46 | -0.02 0.02 0.09 | 0.14 0.00 | 2.71 2.70", "O2 | 2.88 -1.23 -1.09 | 0.02 -0.04 -0.01 | 0.05 0.00 | -1.41 -1.41", "O3 | 1.04 1.89 -1.85 | 0.02 0.09 -0.09 | 0.06 0.00 | -1.36 -1.36", "O4 | 0.04 -1.89 -0.21 | -0.03 -0.05 0.01 | 0.03 0.00 | -1.34 -1.34", "O5 | -1.93 1.47 -1.03 | 0.01 0.02 -0.01 | 0.00 0.00 | -1.40 -1.41", "O6 | -0.36 -0.83 2.66 | 0.04 -0.03 -0.06 | 0.00 0.00 | -1.35 -1.35", "O7 | -2.40 1.54 1.82 | -0.01 -0.01 0.00 | 0.00 0.00 | -1.39 -1.39", "O8 | -2.88 -1.39 1.67 | 0.05 0.04 -0.03 | 0.00 0.00 | -1.41 -1.41", "O9 | -2.39 -1.30 -1.22 | 0.01 0.01 0.00 | 0.00 0.00 | -1.41 -1.41", "O10 | 3.34 1.33 -0.87 | 0.13 0.03 -0.03 | 0.02 0.00 | -1.41 -1.41", "O11 | 0.43 -0.80 -2.77 | -0.03 0.04 0.05 | 0.02 0.00 | -1.37 -1.37", "Hf2 | 1.78 2.48 0.10 | -0.07 -0.14 -0.04 | 0.02 0.00 | 2.75 2.68", "O12 | 0.12 1.80 3.46 | -0.10 -0.12 0.24 | 0.01 0.00 | -1.36 -1.34", "O13 | 2.86 4.02 -1.09 | 0.00 0.00 -0.01 | 0.00 0.00 | -1.41 -1.41", "O14 | 2.40 3.91 1.52 | 0.01 -0.04 -0.01 | 0.00 0.00 | -1.41 -1.41", "Hf3 | 4.40 2.86 -2.07 | 0.00 0.00 0.00 | 0.00 0.00 | 2.76 2.76"]}, "curves_in_HSE06": {"columns": "x | Q in u½Å | the cell's energy in eV above its own minimum, of Sr_Hf–H_i(-2) | of Sr_Hf–H_i(-3). Brackets mark a point that the curve leaves out, as one charge's electrons are changing their state there or before it, and a dash one that wasn't obtained.", "points": ["-1.07 | -5.29 | 2.580 | –", "-0.80 | -3.97 | 1.410 | (5.101)", "-0.55 | -2.74 | 0.628 | 4.045", "-0.30 | -1.50 | 0.174 | 3.052", "0.00 | 0.00 | 0.000 | 1.984", "0.17 | 0.83 | 0.044 | 1.463", "0.33 | 1.65 | 0.165 | 0.997", "0.50 | 2.48 | 0.354 | 0.597", "0.67 | 3.30 | 0.609 | 0.282", "0.83 | 4.13 | 0.934 | 0.075", "1.00 | 4.96 | 1.338 | 0.000", "1.23 | 6.10 | 2.028 | 0.164", "1.44 | 7.12 | (2.716) | 0.620", "1.65 | 8.15 | – | 1.415", "1.86 | 9.21 | – | 2.613"]}, "host_crystal": {"primitive_cell_Å": ["5.1136 0.0000 -0.0068", "0.0000 5.1816 0.0000", "-0.8647 0.0000 5.2237"], "supercell_matrix": [[-1, 2, -1], [1, 2, 1], [2, -1, -1]], "nearest_image_Å": 12.4, "means_over_directions_in_r²SCAN": {"optical_permittivity": 4.55, "static_permittivity": 17.6, "mean_longitudinal_optical_phonon_meV": 83}, "masses_of_one_band_and_valley_in_HSE06": {"electron": {"density_of_states": 1.6, "harmonic_mean": 1.3}, "hole": {"density_of_states": 3.1, "harmonic_mean": 2.7}}}, "notes_on_the_results": {"notes_with_values_in_HSE06_unless_they_name_another_method": ["This Sr_Hf–H_i(-2) lies 0.45 eV above the lowest that was found at that charge, and so is metastable. The level between the two charges' lowest states is at 3.27 eV from the valence band's edge.", "Sr_Hf–H_i(-2) is never the lowest charge (a negative U), by at least 1.23 eV: -1 and -3 are equal at 4.50 eV from the valence band's edge.", "In the search for starts this pair at -3 lay above its separated parts at every Fermi level, so there it isn't bound, and would last only while they can't move.", "In HSE06, DD-r²SCAN, HISS and r²SCAN an atom moves by over 0.6 Å, so one straight vibration describes the change only roughly."]}, "run_times": ["HSE06 relaxation and search for lower electronic states in our DFT code, 2 runs (145 atoms): 30 to 43 s each on one H100.", "HSE06 relaxation and search for lower electronic states in our DFT code, 2 runs (145 atoms): 26 to 39 s each on one H200.", "HSE06 in our DFT code: both charges' relaxations, the points of both curves, and the searches for lower electronic states (145 atoms): 217 s on one H200.", "HSE06 relaxation of the perfect supercell, and band edges in the primitive cell, in our DFT code (144 atoms): 19 s on one H200.", "HSE06 electron–phonon couplings with the band edges in our DFT code (145 atoms): 162 s on one H200.", "DD-r²SCAN in our DFT code: both charges' relaxations, the points of both curves, and the searches for lower electronic states (145 atoms): 286 s on one H200.", "DD-r²SCAN relaxation of the perfect supercell, and band edges in the primitive cell, in our DFT code (144 atoms): 17 s on one H200.", "HISS in our DFT code: both charges' relaxations, the points of both curves, and the searches for lower electronic states (145 atoms): 292 s on one H200.", "HISS relaxation of the perfect supercell, and band edges in the primitive cell, in our DFT code (144 atoms): 49 s on one H200.", "r²SCAN in our DFT code: both charges' relaxations, the points of both curves, and the searches for lower electronic states (145 atoms): 849 s on 32 vCPUs (AMD EPYC).", "r²SCAN relaxation of the perfect supercell, and band edges in the primitive cell, in our DFT code (144 atoms): 20 s on 32 vCPUs (AMD EPYC)."]}